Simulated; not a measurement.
{"subject": "Diffusion of one Cu adatom on α-quartz SiO₂(0001) with 9.7 geminal silanols per nm²", "series": ["Adatoms on α-quartz SiO₂(0001) with 9.7 geminal silanols per nm², in which the adatom changes"], "substrate": "The cell has H₂₈O₈₄Si₃₅ and one adatom, in 12.88 × 12.88 Å at 120°, and is 24.8 Å high. The slab was cut from the bulk crystal, with five planes of Si. Its lowest layers are held at the bulk's places, and their cut bonds are capped with OH. Its top was annealed with the learned potential PET-MAD-S 1.6, and r²SCAN+rVV10 then chose among several forms. Its lattice constants are r²SCAN+rVV10's. The clean slab was relaxed in each semilocal method, also from one random shake, which found nothing lower by over 0.02 eV.", "method": {"r²SCAN+rVV10": "Plane-wave PAW in the DFT code, with a cutoff of 570 eV (the middle of a smooth one), 2 × 2 k-points centred on Γ, Gaussian smearing of 0.01 eV extrapolated to zero, and a dipole correction. Spin is collinear, with a free moment. Each site and saddle is converged to 0.03 eV/Å on DFT's own forces, and each saddle's DFT curvature along its path is negative or nearly zero, unless a doubt says otherwise. Forces had an SCF tolerance of 1e-6 eV an atom, which is looser than the default. Each energy had the default, and the program's search for lower electronic states.", "rev-vdW-DF2": "Converged in the same way in the same cell, with a cutoff of 510 eV. Its points began at r²SCAN+rVV10's, and it had no search of its own for other sites or paths.", "PBEsol": "Converged in the same way in the same cell, with a cutoff of 510 eV. Its points began at r²SCAN+rVV10's, and it had no search of its own for other sites or paths.", "HSE06+D3(BJ)": "Single points on r²SCAN+rVV10's structures, at 510 eV, with the search for lower electronic states. D3 has its published weights, under which its coefficients can jump along a path, so the barriers are HSE06's without it. Only each route's highest saddle was repeated.", "search": "The learned potential PET-MAD-S v1.6.0, corrected to this case's 483 r²SCAN+rVV10 points, proposed the structures. From 14 unlike places it found 7 sites and traced 9 paths between sites. Exchange with the surface's atoms isn't covered. Every energy here is DFT's, but which sites a saddle joins, and the stability of each point in other directions, rest on that corrected potential. Two uncorrected potentials also relaxed starts on and between the surface's caps. DFT tried 4 proposals of theirs, which gave no site under the lowest until then. Further rounds let routes stop at minima beneath the surface that lie above the lowest site, but DFT converged no lower route, so the sites and routes are the earlier rounds'.", "left_out": "The energies have no zero-point or thermal part, and no spin–orbit coupling. The cell is neutral, and the surface has no defects but those named."}, "known_errors": ["Against 87 measured barriers on flat faces, mostly of metals, r²SCAN+rVV10's median error is 26% (0.08 eV), more often too high than too low, which misses our mark of 20%. Between cases that share an adatom or a substrate and differ by over 0.1 eV, it has the right order in 169 of 186 pairs, with a mean error of 47% of the mean difference. The measurements have errors too, and those of different laboratories sometimes differ severalfold. Only 9 of them aren't on metals (Ge(001), Si(001), TiO2(110), graphene), and there the median error is 31% (0.09 eV), or 26% in PBEsol.", "Against 26 measured adsorption energies of metal atoms, nearly all on metals, r²SCAN+rVV10's median error is 26% (0.53 eV; always guessing the measured median gives 15%), and it binds too strongly in 21. That misses our mark of 10%.", "A harder search from other starts, begun on another potential, was made for 19 random cases of this sort (4 slower ones, on the less symmetric faces above all, had not ended, and may do worse). It changed 1 of 18 barriers by over 0.03 eV (+0.12 eV), and 3 more had a value in only one of the searches. Rearranged structures are only met by chance, and it met one over 0.1 eV below the usual search's lowest in 4 of those cases. In one its lowest site was 0.1 eV (3%) lower.", "Thicker or wider slabs of this sort weren't tried with an adatom."], "meanings": "An adsorption energy is from the clean slab and the free atom, and is negative where the atom binds. A barrier for hopping is the highest saddle on the lowest route that was found from the adatom's lowest site to a copy of it, less that site's energy. A structure counts as rearranged, and not as a site, if an atom of the slab has left its place, or if the adatom lies over 2 Å below where it would touch the slab from above (by covalent radii). The capping O isn't counted in that height, so a site may lie between the caps or under them. At a site no such O has come off the slab. Hydrogen isn't counted in that height, and at a site the hydrogens may have turned, and one may have left its atom, by up to 4.2 Å.", "doubts": ["Some of these results are doubtful; see the notes after them."], "energies_eV": {"barrier for hopping, in the easiest direction": {"rev-vdW-DF2": 0.222, "PBEsol": 0.391, "HSE06": 0.157}, "barrier for hopping, in any other direction": {"PBEsol": 0.483, "HSE06": 0.19}, "adsorption energy at the search's lowest site, which is only metastable": {"r²SCAN+rVV10": -0.565, "PBEsol": -0.553, "HSE06+D3(BJ)": -0.273}, "adsorption energy in a structure with a surface bond to H opened": {"r²SCAN+rVV10": -1.467, "rev-vdW-DF2": -0.922, "PBEsol": -1.196}, "adsorption energy in the rearranged structure": {"r²SCAN+rVV10": -1.465}}, "not_found": ["rev-vdW-DF2 lacks a value where it didn't converge on such a point near the leading method's."], "agreement_between_methods": ["The barrier for hopping spans 0.234 eV among these 4 methods, or 88% of their mean size.", "The adsorption energy spans 0.292 eV among these 4 methods, or 67% of their mean size.", "The adsorption energy in a structure with a surface bond to H opened spans 0.545 eV among these 3 methods, or 46% of their mean size.", "They agree on the sign of each energy that more than one of them gives."], "routes_in_r²SCAN+rVV10": {"barrier for hopping, in the easiest direction": "On the corrected potential the route has 2 moves, of 2.3 and 3.6 Å, and advances by (0.9, -4.8) Å.", "barrier for hopping, in any other direction": "On the corrected potential the route has 3 moves, of 1.9, 3.5 and 2.3 Å, and advances by (4.6, -1.6) Å."}, "sites_and_saddles_in_r²SCAN+rVV10": {"lowest site": {"nearest_neighbours_A": "1 O at 1.99", "height_over_the_clean_slab's_outermost_atom_A": 1.45, "most_displaced_atom_of_the_slab_but_any_H_that_keeps_its_bond": "O, by 0.45 Å", "adatom's_Bader_charge_e": 0.08, "adatom's_Hirshfeld_moment_muB": 0.76, "cell's_moment_muB": 1.0, "highest_filled_and_lowest_empty_level_at_the_sampled_k_points_from_the_vacuum_eV": {"r²SCAN+rVV10": [-4.72, -3.16], "HSE06+D3(BJ)": [-4.69, -2.7]}, "atoms_around_the_adatom_A": "Cu 0.00 0.00 0.00; O -1.13 0.02 -1.64; H 1.84 0.44 -0.74; H -1.45 -0.91 -1.74; O 2.57 0.76 -1.35; Si -1.58 1.35 -2.47; O -1.55 -2.56 -1.53; O -0.24 2.12 -2.93; O -2.45 2.34 -1.50; O 0.68 -2.54 -2.93; H 2.72 2.41 -1.50; Si 3.24 -0.26 -2.42; H -2.50 -2.82 -1.52"}, "saddle of the hop in the easiest direction": {"nearest_neighbours_A": "1 O at 2.51, 1 O at 2.54, 1 H at 2.88, 1 Si at 2.91", "height_over_the_clean_slab's_outermost_atom_A": 1.8, "most_displaced_atom_of_the_slab_but_any_H_that_keeps_its_bond": "O, by 0.11 Å", "adatom's_Bader_charge_e": 0.03, "adatom's_Hirshfeld_moment_muB": 0.82, "cell's_moment_muB": 1.0, "highest_filled_and_lowest_empty_level_at_the_sampled_k_points_from_the_vacuum_eV": {"r²SCAN+rVV10": [-4.68, -3.23], "HSE06+D3(BJ)": [-4.58, -2.82]}, "adatom's_rough_share_of_the_motion_along_the_path": 0.81, "atoms_around_the_adatom_A": "Cu 0.00 0.00 0.00; O -1.60 0.72 -1.79; O 0.00 -1.44 -2.09; H 2.17 -1.01 -1.61; Si -0.69 -0.16 -2.83; H -0.41 -2.32 -1.93; H -2.56 0.52 -1.77; H -1.27 2.53 -1.88; O 0.57 0.72 -3.30; O 3.11 -0.81 -1.75; H 3.40 0.94 -1.86; O -0.84 3.38 -2.10"}, "saddle of the hop in another direction": {"nearest_neighbours_A": "1 H at 2.46, 1 H at 2.52, 1 O at 2.59, 1 O at 3.22, 1 O at 3.27, 1 O at 3.44, 1 H at 3.65, 1 Si at 3.70", "height_over_the_clean_slab's_outermost_atom_A": 1.75, "most_displaced_atom_of_the_slab_but_any_H_that_keeps_its_bond": "O, by 0.14 Å", "adatom's_Bader_charge_e": 0.06, "adatom's_Hirshfeld_moment_muB": 0.82, "cell's_moment_muB": 1.0, "highest_filled_and_lowest_empty_level_at_the_sampled_k_points_from_the_vacuum_eV": {"r²SCAN+rVV10": [-4.97, -3.5], "HSE06+D3(BJ)": [-4.88, -3.06]}, "adatom's_rough_share_of_the_motion_along_the_path": 0.78, "atoms_around_the_adatom_A": "Cu 0.00 0.00 0.00; H 1.61 0.46 -1.80; H 0.28 -1.68 -1.86; O 1.23 -1.48 -1.73; O 2.09 1.26 -2.10; O -1.62 -1.94 -2.07; O -1.12 0.23 -3.25; H -0.54 3.18 -1.70; Si -2.36 -0.68 -2.76; O -3.29 0.20 -1.74; O 0.41 3.40 -1.73; H -2.03 -2.80 -1.87; Si 1.32 2.52 -2.76; H -2.95 1.98 -1.84"}, "other site 1": {"energy_over_the_lowest_site_eV": 0.107, "nearest_neighbours_A": "1 O at 1.99", "height_over_the_clean_slab's_outermost_atom_A": 1.79, "most_displaced_atom_of_the_slab_but_any_H_that_keeps_its_bond": "O, by 0.44 Å", "adatom's_Bader_charge_e": 0.05, "adatom's_Hirshfeld_moment_muB": 0.81, "cell's_moment_muB": 1.0, "highest_filled_and_lowest_empty_level_at_the_sampled_k_points_from_the_vacuum_eV": {"r²SCAN+rVV10": [-4.65, -3.12]}, "atoms_around_the_adatom_A": "Cu 0.00 0.00 0.00; O -0.36 -0.98 -1.69; H 0.19 1.64 -1.29; H -1.32 -1.02 -1.89; O 0.56 2.13 -2.07; Si 0.70 -1.57 -2.82; O 1.87 -0.55 -3.24; O 1.53 -2.81 -2.20; H 2.50 2.46 -1.78; O -3.14 -1.14 -2.13"}, "rearranged structure": {"energy_over_the_lowest_site_eV": -0.901, "nearest_neighbours_A": "1 H at 1.50, 1 O at 1.84, 1 O at 1.97", "height_over_the_clean_slab's_outermost_atom_A": 0.5, "most_displaced_atom_of_the_slab_but_any_H_that_keeps_its_bond": "H, by 4.15 Å, with its neighbours 1 Cu at 1.50 Å", "adatom's_Bader_charge_e": 0.85, "adatom's_Hirshfeld_moment_muB": 0.59, "cell's_moment_muB": 1.0, "highest_filled_and_lowest_empty_level_at_the_sampled_k_points_from_the_vacuum_eV": {"r²SCAN+rVV10": [-6.28, -4.56]}, "atoms_around_the_adatom_A": "Cu 0.00 0.00 0.00; H -0.12 -0.91 1.18; O 1.67 0.63 -0.45; O -1.83 -0.03 -0.71; H -2.20 -0.96 -0.66; Si 2.47 -0.31 -1.47; H 1.93 2.25 -0.57; O -1.05 2.05 -1.96; Si -2.40 1.28 -1.52; O 1.47 -0.70 -2.73; O -0.10 -2.59 -1.97; O -2.34 -2.59 -0.57; O 3.22 -1.60 -0.83; H 2.77 -2.44 -0.58; Si 0.41 -1.77 -3.27; O 2.24 3.18 -0.73; O -3.29 2.22 -0.55; Si -1.35 -3.51 -1.51"}, "structure with a surface bond to H opened": {"found": "Apart from the search, by a relaxation that began with the atom inside such a bond. Here one O–H bond has gone from 0.97 to 2.90 Å, with that H 1.50 Å from the adatom. Any other method relaxed this structure.", "nearest_neighbours_A": "1 H at 1.50, 1 O at 1.84, 1 O at 1.97", "height_over_the_clean_slab's_outermost_atom_A": 0.54, "most_displaced_atom_of_the_slab_but_any_H_that_keeps_its_bond": "H, by 2.23 Å, with its neighbours 1 Cu at 1.50 Å", "adatom's_Hirshfeld_moment_muB": 0.6, "atoms_around_the_adatom_A": "Cu 0.00 0.00 0.00; H -0.16 -0.81 1.25; O 1.66 0.61 -0.49; O -1.81 -0.06 -0.77; H -2.18 -0.99 -0.71; Si 2.46 -0.33 -1.51; H 1.93 2.22 -0.62; O -1.04 2.04 -2.00; Si -2.38 1.25 -1.56; O 1.48 -0.72 -2.77; O -0.10 -2.61 -2.01; O -2.33 -2.61 -0.61; O 3.21 -1.62 -0.85; H 2.77 -2.46 -0.62; Si 0.42 -1.80 -3.31; O 2.25 3.15 -0.78; O -3.28 2.19 -0.58; Si -1.34 -3.54 -1.55"}}, "clean_surface": {"band_edges_on_a_Γ_centred_3x3_mesh_from_the_vacuum_eV": {"r²SCAN+rVV10": [-8.37, -1.91], "HSE06+D3(BJ)": [-9.29, -1.64]}, "the_same_at_the_k_points_of_the_adatom's_runs,_which_can_miss_the_edges": {"r²SCAN+rVV10": [-8.36, -1.91], "HSE06+D3(BJ)": [-9.28, -1.64]}}, "free_atom": {"moment_muB": {"r²SCAN+rVV10": 1.0, "rev-vdW-DF2": 1.0, "PBEsol": 1.0, "HSE06+D3(BJ)": 1.0}}, "notes_on_the_results": {"doubts": ["The search's lowest site opens no bond of the surface's caps. A separate start, with the atom inside one of the surface's bonds to H, ended with one O–H bond open, 0.90 eV lower in r²SCAN+rVV10. So any barriers are those of a metastable adatom, and the barrier to that reaction wasn't calculated.", "The search in r²SCAN+rVV10 ended with a site or path that DFT hadn't converged and that might change a barrier.", "r²SCAN+rVV10 converged on a lower minimum than the one given, which the search's last paths don't include, so it may have missed a lower site.", "The search met a structure in which the atom has gone beneath the surface, or displaced or reacted with its atoms, and which is 0.90 eV lower in r²SCAN+rVV10. So any barriers are those of a metastable adatom, and the barrier to that structure, which wasn't calculated, may be lower.", "In r²SCAN+rVV10 a path between sites that is lower than the hop leads down into a rearranged structure, on the corrected potential. It wasn't counted as a hop, so the atom may well sink or react before it hops, and no rates are given."]}, "run_times": ["r²SCAN+rVV10 relaxation of a clean slab (147 atoms): 150 s on 16 vCPUs (AMD EPYC).", "search for sites and paths on the learned potential PET-MAD-S v1.6.0 (148 atoms): 3,805 s on 8 vCPUs (Intel Xeon).", "r²SCAN+rVV10 single points that steer the search in the DFT code, 79 runs (148 atoms): 65 to 483 s each on 16 vCPUs (AMD EPYC, AMD EPYC 9755, Intel Xeon, Intel Xeon 6975P-C, Intel Xeon Platinum 8259CL, Intel Xeon Platinum 8375C, Intel Xeon Platinum 8488C).", "search for sites and paths on the learned potential PET-MAD-S v1.6.0, corrected to the DFT points so far, 12 runs (148 atoms): 768 to 6,278 s each on 8 vCPUs (AMD EPYC, Intel Xeon).", "r²SCAN+rVV10 points that settle a minimum, and its search for lower states, in the DFT code, 6 runs (148 atoms): 348 to 2,692 s each on 16 vCPUs (AMD EPYC, AMD EPYC 9755, Intel Xeon 6975P-C).", "r²SCAN+rVV10 points that settle a saddle, and its search for lower states, in the DFT code, 28 runs (148 atoms): 251 to 1,032 s each on 16 vCPUs (AMD EPYC, AMD EPYC 9755, Intel Xeon 6975P-C, Intel Xeon Platinum 8375C).", "search for sites between the caps, on the learned potential PET-MAD-S v1.6.0 (148 atoms): 357 s on 16 vCPUs (AMD EPYC).", "search for sites between the caps, on the learned potential PET-OMat-S v1.0.0 (148 atoms): 291 s on 16 vCPUs (AMD EPYC).", "search for sites and paths on the learned potential PET-MAD-S v1.6.0, corrected to the DFT points so far, 6 runs (148 atoms): 20,954 to 23,276 s each on 16 vCPUs (AMD EPYC, Intel Xeon).", "r²SCAN+rVV10 single points that steer the search in the DFT code, 29 runs (148 atoms): 10 to 23 s each on one H100.", "r²SCAN+rVV10 points that settle a minimum, and its search for lower states, in the DFT code, 7 runs (148 atoms): 48 to 126 s each on one H100.", "r²SCAN+rVV10 points that settle a saddle, and its search for lower states, in the DFT code, 8 runs (148 atoms): 37 to 80 s each on one H100.", "r²SCAN+rVV10 single point of a clean slab, with the search for lower states, in the DFT code (147 atoms): 100 s on 16 vCPUs (AMD EPYC).", "r²SCAN+rVV10 states of a free atom in the DFT code (1 atoms): 40 s on 8 vCPUs (AMD EPYC).", "r²SCAN+rVV10 single point of a clean slab, for its band edges, in the DFT code (147 atoms): 8 s on one H200.", "rev-vdW-DF2 relaxation of a clean slab, 2 runs (147 atoms): 79 to 175 s each on 16 vCPUs (AMD EPYC).", "rev-vdW-DF2 points that settle a minimum, and its search for lower states, in the DFT code (148 atoms): 51 s on one H100.", "PBEsol relaxation of a clean slab, 2 runs (147 atoms): 68 to 172 s each on 16 vCPUs (AMD EPYC).", "PBEsol points that settle a minimum, and its search for lower states, in the DFT code (148 atoms): 87 s on one H100.", "r²SCAN+rVV10 single points for the adatom's vibrations in the DFT code, 3 runs (148 atoms): 357 to 514 s each on 16 vCPUs (AMD EPYC).", "rev-vdW-DF2 single point of a clean slab, with the search for lower states, in the DFT code (147 atoms): 112 s on 16 vCPUs (AMD EPYC).", "rev-vdW-DF2 states of a free atom in the DFT code (1 atoms): 20 s on 8 vCPUs (AMD EPYC).", "rev-vdW-DF2 points that settle a minimum, and its search for lower states, in the DFT code, 2 runs (148 atoms): 370 to 394 s each on 16 vCPUs (AMD EPYC).", "rev-vdW-DF2 points that settle a saddle, and its search for lower states, in the DFT code, 3 runs (148 atoms): 265 to 2,108 s each on 16 vCPUs (AMD EPYC).", "PBEsol single point of a clean slab, with the search for lower states, in the DFT code (147 atoms): 172 s on 16 vCPUs (AMD EPYC).", "PBEsol states of a free atom in the DFT code (1 atoms): 11 s on 8 vCPUs (AMD EPYC).", "PBEsol points that settle a minimum, and its search for lower states, in the DFT code, 2 runs (148 atoms): 321 to 534 s each on 16 vCPUs (AMD EPYC).", "PBEsol points that settle a saddle, and its search for lower states, in the DFT code, 3 runs (148 atoms): 553 to 1,040 s each on 16 vCPUs (AMD EPYC).", "HSE06+D3(BJ) single point of a clean slab, with the search for lower states, in the DFT code (147 atoms): 44 s on one H100.", "HSE06+D3(BJ) states of a free atom in the DFT code (1 atoms): 29 s on 8 vCPUs (AMD EPYC).", "HSE06+D3(BJ) single point of a clean slab, for its band edges, in the DFT code (147 atoms): 13 s on one H100.", "HSE06+D3(BJ) single points, with the search for lower states, in the DFT code (148 atoms): 129 s on one H200."]}